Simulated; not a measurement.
{"formula": "Sc4Ir7Si6", "space_group": "Im-3m", "property": "thermal expansion", "method": {"name": "the quasi-harmonic approximation to first order (Grüneisen's relation), by finite displacements in r²SCAN", "program": "The DFT code for the forces and stresses, with our own scripts for the phonons and their sums", "known_error": "In our test of r²SCAN on 24 metals, mostly elements, the mean coefficient near 300 K was typically 10% from the measured one, and nine in ten were within 27%."}, "notes": ["The phonons are frozen waves at one special wavevector, in a supercell of 34 atoms, with the crystal pulled and pushed by up to 0.8%.", "The modes and the stiffness are kept as at 0 K, so above 300 K a real crystal's coefficient usually rises further than these do.", "The full quasi-harmonic approximation, which lets the crystal soften as it swells and here, as a simplification, takes each frequency as a straight line in the strain, is no surer than the first order.", "In our test, a finer set of wavevectors typically moved the Grüneisen parameter of a group of modes by under 0.1, but by up to 0.4, and its mean frequency by up to 6%.", "The listed modes are at the volume of 0 K, and their Grüneisen parameters are for pressure from all sides. A single mode's is less sure than a group's, above all at a low frequency.", "Left out are defects, melting and other changes of phase, and any anharmonicity beyond the modes' shift with strain.", "A mean coefficient is over the directions, and at one temperature unless a range is named. The bulk moduli are Reuss's bound. Those at 0 and 300 K are the static lattice's at those temperatures' volumes, so they have only the softening that comes from swelling. The modes are grouped by frequency, and their Grüneisen parameters are weighted by heat capacity. Those, the thermal pressures and any compliances are at the volume of 0 K with zero-point motion, and the mean coefficient is the thermal pressure over three times the modulus there.", "The values leave out spin–orbit coupling."], "structure": {"cell": {"a": 8.023}, "sites": [["Sc", "8c", 0.25, 0.25, 0.25], ["Ir", "2a", 0, 0, 0], ["Ir", "12d", 0.25, 0, 0.5], ["Si", "12e", 0.3181, 0, 0]], "relaxed_in": "r²SCAN", "starting_structure": "a calculated one from the Materials Project"}, "values": {"mean_linear_expansion_at_300_K_1e-6_per_K": 7.7, "mean_linear_expansion_by_temperature_1e-6_per_K": {"100 K": 4.6, "200 K": 7.0, "300 K": 7.7, "400 K": 8.1, "500 K": 8.2, "700 K": 8.4, "1000 K": 8.4, "1300 K": 8.5}, "mean_linear_expansion_from_300_to_1000_K_1e-6_per_K": 8.3, "fully_quasi_harmonic_expansion_at_300_K_1e-6_per_K": 8.1, "mean_gruneisen_parameter_at_300_K": 1.88, "mean_frequency_by_third_of_the_modes_cm-1": {"lowest": 107, "middle": 195, "highest": 351}, "gruneisen_parameter_by_third_of_the_modes": {"lowest": 2.1, "middle": 2.0, "highest": 1.6}, "part_of_mean_expansion_by_third_of_the_modes_1e-6_per_K": {"lowest": 3.1, "middle": 2.8, "highest": 1.9}, "thermal_pressure_at_300_K_MPa_per_K": 4.6, "zero_point_swelling_percent_of_volume": 0.38, "volume_at_300_K_Å3_per_atom": 15.32, "density_at_300_K_g_per_cm3": 10.8, "static_bulk_modulus_GPa": 203, "bulk_modulus_at_0_K_GPa": 200, "bulk_modulus_at_300_K_GPa": 196, "heat_capacity_at_constant_pressure_at_300_K_J_per_K_mol_atoms": 23.0, "specific_heat_at_300_K_J_per_g_K": 0.231, "electrons_part_of_heat_capacity_J_per_K_mol_atoms": 0.3, "calculated_wavevectors": [{"at": "H", "modes_as_cm-1_and_gruneisen_parameter": [[95, 1.9], [95, 1.9], [95, 1.9], [95, 2.3], [95, 2.3], [95, 2.3], [100, 2.8], [100, 2.8], [100, 2.8], [106, 1.5], [106, 1.5], [106, 1.5], [115, 3.0], [129, 1.5], [129, 1.5], [129, 1.5], [139, 2.5], [139, 2.5], [139, 2.5], [142, 1.4], [142, 1.4], [158, 1.7], [158, 1.7], [158, 1.7], [195, 2.04], [195, 2.04], [195, 2.04], [213, 2.52], [213, 2.52], [213, 2.52], [215, 1.63], [264, 1.75], [264, 1.75], [321, 2.13], [321, 2.13], [321, 2.13], [330, 1.57], [330, 1.57], [330, 1.57], [350, 1.95], [350, 1.95], [351, 1.31], [351, 1.31], [351, 1.31], [358, 1.08], [358, 1.08], [358, 1.08], [368, 1.47], [368, 1.47], [368, 1.47], [396, 2.0]]}]}, "ground_state": {"method": "r²SCAN", "program": "dft", "energy_above_hull_meV_per_atom": 0, "magnetic_order": "none"}, "notes_on_the_results": {"notes": ["The wavevectors were chosen by the learned potentials PET-OMAD and PET-MAD, which give 7.8 and 8.4 × 10⁻⁶/K for the mean coefficient at 300 K, on structures that the potentials relaxed and DFT didn't. In our tests such a set typically missed a denser one's mean coefficient by 1%, and one time in ten by 4%.", "No mode at these wavevectors has a negative Grüneisen parameter.", "In DFT the crystal has no imaginary mode at the wavevectors that were calculated for these numbers, near the volume that zero-point motion gives it. The electrons are smeared by 0.25 eV, which can hide an instability that comes from states near the Fermi level. The crystal is stable throughout the zone in the learned potentials PET-OMAD, PET-MAD and PET-OMat, on structures that the potentials relaxed and DFT didn't.", "A separate calculation of its harmonic spectrum, by frozen waves, found no imaginary mode at its own wavevectors."]}, "run_times": {"this_property": ["The learned potential PET-OMAD, relaxation, and quasi-harmonic phonons in supercells (17-atom unit cell): 76 s on 4 vCPUs (AMD EPYC).", "The learned potential PET-MAD, relaxation, and quasi-harmonic phonons in supercells (17-atom unit cell): 2.4 min on 4 vCPUs (AMD EPYC).", "The learned potential PET-OMat, relaxation, and quasi-harmonic phonons in supercells (17-atom unit cell): 74 s on 4 vCPUs (AMD EPYC).", "r²SCAN single point, 8 runs (17 atoms, 6×6×6 k-mesh): 16 to 21 s each on 4 vCPUs (AMD EPYC), summing to 2.4 min.", "r²SCAN single point, 6 runs (34 atoms, 48 k-points): 18 to 35 s each on 16 vCPUs (AMD EPYC), summing to 2.9 min.", "Together these used 75 vCPU-minutes."]}}